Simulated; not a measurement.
{"formula": "Sc4Zn2Al5", "space_group": "P2/m", "property": "electric field gradients and quadrupole couplings", "method": {"name": "r²SCAN", "program": "dft", "known_error": "In our tests on 74 crystals, 83 quadrupole couplings of various elements lay typically 10% from the measured ones, and within 25% four times in five, though small ones can be far off."}, "notes": ["The gradients are for atoms at rest. Vzz is the tensor's principal value of largest size. A coupling is the size of eQVzz/h, for the isotope's tabulated quadrupole moment Q (Stone, IAEA, INDC(NDS)-0833, 2021). A site's number counts its element's sites in the structure's order."], "caution": "Some of these results are doubtful; see the notes after them.", "values": {"sites": {"Sc1": {"Vzz_1e21_V_per_m2": -1.41, "asymmetry": 0.42, "isotope": "45Sc", "quadrupole_coupling_size_MHz": 7.49, "highest_NQR_line_MHz": 1.58}, "Sc2": {"Vzz_1e21_V_per_m2": 0.8, "asymmetry": 0.16, "isotope": "45Sc", "quadrupole_coupling_size_MHz": 4.24, "highest_NQR_line_MHz": 0.905}, "Zn": {"Vzz_1e21_V_per_m2": 4.86, "asymmetry": 0.49, "isotope": "67Zn", "quadrupole_coupling_size_MHz": 14.3, "highest_NQR_line_MHz": 4.13}, "Al1": {"Vzz_1e21_V_per_m2": -2.81, "asymmetry": 0.37, "Vzz_axis": "at 55° to its shortest bond (to Al)", "isotope": "27Al", "quadrupole_coupling_size_MHz": 9.97, "highest_NQR_line_MHz": 2.91}, "Al2": {"Vzz_1e21_V_per_m2": -1.33, "asymmetry": 0.81, "Vzz_axis": "at 53° to its shortest bond (to Zn)", "isotope": "27Al", "quadrupole_coupling_size_MHz": 4.71, "highest_NQR_line_MHz": 1.29}, "Al3": {"Vzz_1e21_V_per_m2": -1.79, "asymmetry": 0.87, "Vzz_axis": "at 57° to its shortest bond (to Zn)", "isotope": "27Al", "quadrupole_coupling_size_MHz": 6.34, "highest_NQR_line_MHz": 1.71}}}, "structure": {"cell": {"a": 7.067, "b": 3.134, "c": 9.185, "beta": 93.9}, "sites": [["Sc", "2m", 0.2203, 0, 0.5567], ["Sc", "2m", 0.3357, 0, 0.1134], ["Zn", "2n", 0.4424, 0.5, 0.3668], ["Al", "1b", 0, 0.5, 0], ["Al", "2n", 0.0684, 0.5, 0.2951], ["Al", "2n", 0.3049, 0.5, 0.8319]], "relaxed_in": "r²SCAN", "starting_structure": "a calculated one from the Alexandria database"}, "ground_state": {"method": "r²SCAN", "program": "dft", "energy_above_hull_meV_per_atom": 91, "magnetic_order": "none"}, "notes_on_the_results": {"notes": ["By Löwdin's projections, Al1's p orbital along the axis of Vzz holds 0.93 electrons, and the two across it 0.70 each on average; Al2's p orbital along the axis of Vzz holds 0.95 electrons, and the two across it 0.81 each on average; Al3's p orbital along the axis of Vzz holds 0.97 electrons, and the two across it 0.81 each on average. These counts move charge from anions to cations, so they compare only between sites with like neighbours, and to about 0.03 electron. In our tests such counts followed large changes of a gradient, but not always those of about 10%.", "At Sc1, Sc2 and Zn, a coarser mesh of k-points may change the gradient by up to a quarter, or by 0.04 × 10²¹ V/m² where it is small.", "Where the asymmetry is near 1, Vzz's sign and axis say little."]}, "run_times": {"this_property": ["r²SCAN single point with electric field gradients, 2 runs (11 atoms): 11 s (440 k-points) and 13 s (900 k-points) on 16 vCPUs (AMD EPYC).", "r²SCAN single point (11 atoms, 440 k-points): 9 s on 16 vCPUs (AMD EPYC).", "Together these used 8.8 vCPU-minutes."]}}